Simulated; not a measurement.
{"formula": "MnRuRhGa", "space_group": "F-43m", "property": "Mössbauer parameters", "of": {"nucleus": "99Ru"}, "method": {"name": "r²SCAN", "program": "dft", "known_error": "In our tests its isomer shifts missed 11 measured ones by 0.06 mm/s on average, of a range of 1.9."}, "notes": ["The parameters are for atoms at rest. Velocities are for the γ ray of 89.4 keV. The coupling is eQVzz, for the excited level's tabulated quadrupole moment Q of +231 mb (Stone, IAEA, INDC(NDS)-0833, 2021).", "The hyperfine field rests on the calculated magnetic order, leaves out its orbital and dipolar parts, which can be as large, and isn't given as a value. In our tests on two oxides, with parallel spins, it was 0.9 and 2.9 times the measured one.", "The isomer shift is against Ru metal, from the density at the nucleus by a straight line that is fitted to the measured shifts of 11 sites. Four of those are complex ions, which we calculated in salts of our own choice. We haven't compared this nucleus's calculated couplings with measured ones.", "The gradients are those of the magnetic state, whose order, uneven filling of the orbitals or slight distortion can give a site a gradient or an asymmetry that the structure's symmetry forbids.", "The remaining notes are on the crystal's structure and ground state.", "r²SCAN can give a metal moments that are too large, or that the real one lacks, and can choose the wrong order."], "caution": "The crystal's structure or ground state is in some doubt; see the notes after the results.", "structure": {"cell": {"a": 5.995}, "sites": [["Mn", "4a", 0, 0, 0], ["Ru", "4c", 0.25, 0.25, 0.25], ["Rh", "4d", 0.75, 0.75, 0.75], ["Ga", "4b", 0.5, 0.5, 0.5]], "relaxed_in": "r²SCAN", "starting_structure": "a calculated one from the Alexandria database"}, "values": {"sites": {"Ru": {"isomer_shift_mm_per_s": -0.45, "quadrupole_coupling_mm_per_s": -0.04, "Vzz_1e21_V_per_m2": -0.55, "asymmetry": 0, "Vzz_axis": "along ⟨111⟩ (along its bonds to Ga and Mn)", "contact_hyperfine_field_T": null}}}, "ground_state": {"method": "r²SCAN", "program": "dft", "energy_above_hull_meV_per_atom": 11, "magnetic_order": "antiferromagnetic"}, "notes_on_the_results": {"notes": ["At Ru the calculation gives a contact hyperfine field of size 3.7 T.", "By Löwdin's projections, Ru's d orbitals hold 7.53 electrons, and dxy + dx²−y² − (dxz + dyz)/2 − dz² is 0.00, with z along the axis of Vzz. These counts move charge from anions to cations, so they compare only between sites with like neighbours, and to about 0.03 electron. A positive imbalance makes Vzz more positive, but uneven p orbitals, which aren't counted, often outweigh it.", "The structure's symmetry would allow no gradient at Ru, but the magnetic order, or a distortion too slight to be shown, breaks that symmetry.", "The remaining notes are on the crystal's structure and ground state.", "In its magnetic order, a distortion shifts atoms by up to 0.01 Å, which is averaged out in the structure that is given."]}, "run_times": {"this_property": ["r²SCAN single point with electric field gradients, 2 runs (8 atoms, spin-polarised): 41 s (1,728 k-points) and 61 s (4,000 k-points) on 16 vCPUs (AMD EPYC).", "r²SCAN single point (8 atoms, 864 k-points, spin-polarised): 84 s on 4 vCPUs (AMD EPYC).", "Together these used 33 vCPU-minutes."]}}